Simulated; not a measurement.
{"material": "YCu₂ on H-terminated diamond(111)", "family": "contacts to diamond", "design": {"semiconductor": "diamond", "face": "(111)", "contact": "YCu2", "termination": "H"}, "name": "YCu₂ on H-terminated diamond(111)", "semiconductor": "diamond", "semiconductor_face": "(111)", "contact": "YCu2", "contact_structure": "relaxed from COD 2310298", "contact_space_group": "Imma", "spin": "none, so any magnetic order is left out", "terminating_element": "H", "segregated_element": null, "method": "Periodic cells of alternating semiconductor and contact, each with two interfaces and its own orientation of the contact, which takes the strain. The learned potential PET-MAD chose each cell's endings and arrangement. Our DFT code then relaxed all but the semiconductor's middle in r²SCAN (PAW, 480 eV). A barrier joins r²SCAN's Fermi level to the bulk's HSE06 band edges through the electrostatic potential in that middle, with spin–orbit coupling in the valence edge. It and the interface energy are means of the cell's two interfaces. The interface energy is against the bulk semiconductor and the strained contact, whose strain energy is the learned potential's, at the chemical potentials given, which are in the middle of any range that is left free, and against the pure element for any added atoms. That with no reservoir has each cell at the potentials that favour it least, of those that the two crystals allow. A relaxation has settled once its forces are under 0.12 eV/Å and the next step promises under 0.03 eV, or once they are under 0.35 eV/Å and two steps have gained under 0.03 eV.", "check_against_measurements": {"summary": "This method failed its comparison with measurements on such contacts. Against published hole barriers of 38 contacts on bare or terminated diamond, it was 0.62 eV off (root mean square), and 0.31 eV too high on average. The difference between two contacts or terminations was 0.66 eV off, which ties with the 0.67 eV of predicting none. Compounds and interface energies are unchecked. That comparison came before terminated faces were made to keep their order, and a rerun of most of those cases was no better. The calculated gap is 5.30 eV, against a measured 5.47 (as quoted by Baumann and Nemanich, Journal of Applied Physics 83, 2072, 1998). So these values are this method's, and aren't known to be a real contact's.", "properties": {}}, "notes": ["the interface energy includes the added atoms' binding, against their own gas or crystal, so it can be negative", "every interface is clean and at 0 K; the search lets the outer 3 to 4 Å of each crystal mix, which for a reactive metal can take up most or all of the contact, as that may be only 11 Å thick", "the search is short and can miss the lowest arrangement, and the barriers have no image lowering or band bending", "the k-mesh is shifted to leave out the zone's centre, so states at a band's very edge aren't sampled; a negative barrier means that the Fermi level lies in the band, and its size is rough", "VASP supplied the band edges' small steps from the k-mesh to the true extrema, and the spin–orbit shift", "each face has one terminating atom for each of its outer atoms, and the search favoured arrangements that keep that layer on it under the contact"], "electron_barrier_eV": 3.56, "hole_barrier_eV": 1.74, "hse06_band_gap_eV": 5.3, "interface_energy_J_per_m2": 0.14, "interface_energy_with_no_reservoir_J_per_m2": 0.22, "values_are": "means over the cells", "cells_without_a_result": 0, "barrier_standard_error_eV": 0.11, "barrier_standard_error_is": "from these cells' scatter", "chemical_potentials_against_the_elements_eV": {"C": 0.0, "Y": -0.39, "Cu": -0.19}, "cells": [{"contact_face": "(010)", "contact_strains_percent": [4.4, 2.2], "area_angstrom2": 32.9, "formula": "C108H12Cu16Y10", "electron_barrier_eV": 3.41, "hole_barrier_eV": 1.89, "interface_energy_J_per_m2": -0.03, "rough_electron_barriers_at_the_semiconductors_upper_and_lower_faces_from_the_field_in_its_middle_eV": [3.34, 3.47], "k_mesh": [6, 4, 1], "largest_force_eV_per_angstrom": 0.261, "relaxation_settled": true, "thickest_mixed_layer_angstrom": 0.0, "contact_atoms": 26, "contact_atoms_over_3.6_angstrom_from_the_semiconductors": 26, "structure_from_the_learned_potential": {"lattice_angstrom": [[0.0, 4.361, 0.0], [-7.553, 0.0, 0.0], [2.563, -0.018, 37.277]], "species": ["Cu", "Cu", "Cu", "Cu", "Y", "Y", "H", "H", "H", "H", "H", "H", "C", "C", "C", "C", "C", "C", "C", "C", "C", "C", "C", "C", "C", "C", "C", "C", "C", "C", "C", "C", "C", "C", "C", "C", "C", "C", "C", "C", "C", "C", "C", "C", "C", "C", "C", "C", "C", "C", "C", "C", "C", "C", "C", "C", "C", "C", "C", "C", "C", "C", "C", "C", "C", "C", "C", "C", "C", "C", "C", "C", "C", "C", "C", "C", "C", "C", "C", "C", "C", "C", "C", "C", "C", "C", "C", "C", "C", "C", "C", "C", "C", "C", "C", "C", "C", "C", "C", "C", "C", "C", "C", "C", "C", "C", "C", "C", "C", "C", "C", "C", "C", "C", "C", "C", "C", "C", "C", "C", "H", "H", "H", "H", "H", "H", "Y", "Y", "Cu", "Cu", "Cu", "Cu", "Y", "Y", "Cu", "Cu", "Cu", "Cu", "Y", "Y", "Cu", "Cu", "Cu", "Cu", "Y", "Y"], "cartesian_positions_angstrom": [[-1.306, 2.081, -13.929], [-7.522, 4.26, -13.927], [-3.8, 2.081, -13.329], [-5.029, 4.262, -13.33], [-2.26, 4.262, -12.176], [-6.573, 2.08, -12.174], [-5.026, 2.926, -9.559], [-3.785, 0.727, -9.559], [-2.523, 2.896, -9.556], [-1.246, 0.731, -9.548], [-6.284, 0.716, -9.55], [-0.015, 2.914, -9.551], [-3.781, 0.726, -8.45], [-5.034, 2.911, -8.45], [-2.518, 2.906, -8.446], [-6.295, 0.726, -8.44], [-1.259, 0.731, -8.437], [-7.558, 2.913, -8.44], [-5.038, 1.458, -7.97], [-7.552, 1.459, -7.967], [-2.522, 1.452, -7.97], [-6.294, 3.631, -7.973], [-1.263, 3.639, -7.971], [-3.774, 3.633, -7.974], [-5.034, 1.455, -6.419], [-6.294, 3.635, -6.423], [-1.263, 3.633, -6.421], [-2.513, 1.461, -6.419], [-3.776, 3.642, -6.424], [0.005, 1.454, -6.416], [-2.517, 0.004, -5.906], [-5.039, 4.36, -5.908], [-3.775, 2.186, -5.905], [-6.293, 2.184, -5.909], [-0.002, 4.36, -5.911], [-1.251, 2.182, -5.904], [0.001, 0.002, -4.367], [-6.294, 2.183, -4.37], [-1.256, 2.184, -4.366], [-5.034, 4.363, -4.366], [-3.775, 2.182, -4.364], [-2.514, 4.361, -4.367], [-3.773, 0.726, -3.853], [-5.035, 2.907, -3.854], [-1.258, 0.732, -3.856], [-2.515, 2.908, -3.854], [-6.293, 0.732, -3.856], [-7.55, 2.91, -3.857], [-3.777, 0.727, -2.313], [-5.036, 2.907, -2.313], [-1.259, 0.727, -2.313], [-2.518, 2.907, -2.313], [-6.294, 0.727, -2.313], [-7.553, 2.907, -2.313], [-2.518, 1.454, -1.799], [-3.777, 3.634, -1.799], [0.0, 1.454, -1.799], [-1.259, 3.634, -1.799], [-5.036, 1.454, -1.799], [-6.294, 3.634, -1.799], [-2.518, 1.454, -0.257], [-3.777, 3.634, -0.257], [0.0, 1.454, -0.257], [-1.259, 3.634, -0.257], [-5.036, 1.454, -0.257], [-6.294, 3.634, -0.257], [-1.259, 2.18, 0.257], [-2.518, 0.0, 0.257], [-6.294, 2.18, 0.257], [0.0, 0.0, 0.257], [-3.777, 2.18, 0.257], [-5.036, 0.0, 0.257], [-1.259, 2.18, 1.799], [-2.518, 0.0, 1.799], [-6.294, 2.18, 1.799], [0.0, 0.0, 1.799], [-3.777, 2.18, 1.799], [-5.036, 0.0, 1.799], [0.0, 2.907, 2.313], [-1.259, 0.727, 2.313], [-5.036, 2.907, 2.313], [-6.294, 0.727, 2.313], [-2.518, 2.907, 2.313], [-3.777, 0.727, 2.313], [0.0, 2.903, 3.853], [-1.262, 0.726, 3.853], [-5.035, 2.905, 3.856], [-6.294, 0.724, 3.854], [-2.522, 2.906, 3.855], [-3.776, 0.727, 3.854], [-7.554, 1.45, 4.366], [-2.518, 1.454, 4.369], [-5.036, 1.452, 4.367], [-1.258, 3.632, 4.366], [-3.779, 3.636, 4.368], [-6.296, 3.633, 4.364], [-5.036, 1.453, 5.908], [-2.518, 1.454, 5.908], [-0.001, 1.452, 5.906], [-3.777, 3.632, 5.907], [-1.262, 3.633, 5.908], [-6.295, 3.628, 5.906], [-3.776, 2.178, 6.417], [-5.037, -0.002, 6.417], [-1.258, 2.179, 6.416], [-2.519, 0.001, 6.42], [-6.297, 2.176, 6.416], [-7.554, 4.36, 6.417], [-5.034, 4.36, 7.969], [-3.774, 2.18, 7.967], [-2.516, 4.362, 7.971], [-6.294, 2.182, 7.964], [-1.26, 2.181, 7.967], [-0.002, 0.001, 7.972], [-5.034, 2.904, 8.438], [-6.294, 0.73, 8.438], [-3.776, 0.728, 8.449], [-0.0, 2.906, 8.441], [-2.517, 2.908, 8.45], [-1.259, 0.731, 8.453], [-5.049, 2.916, 9.551], [-3.772, 0.715, 9.562], [-6.282, 0.731, 9.551], [-0.006, 2.9, 9.553], [-1.261, 0.735, 9.563], [-2.507, 2.913, 9.56], [-4.007, 2.064, 12.175], [-7.243, 4.243, 12.177], [-2.462, 4.246, 13.33], [-1.233, 2.064, 13.332], [-4.953, 4.243, 13.927], [-6.291, 2.064, 13.931], [-0.3, 4.244, 15.341], [-3.398, 2.063, 15.342], [-6.263, 2.064, 16.596], [-4.984, 4.244, 16.597], [-1.196, 2.065, 17.353], [-2.496, 4.246, 17.353], [-4.106, 2.066, 18.634], [-7.144, 4.246, 18.634], [-2.496, 4.245, 19.922], [-1.197, 2.064, 19.923], [-4.983, 4.245, 20.676], [-6.262, 2.065, 20.678], [-0.3, 4.242, 21.927], [-3.4, 2.062, 21.928]]}, "structure_relaxed_in_r2scan": {"lattice_angstrom": [[0.0, 4.361, 0.0], [-7.553, 0.0, 0.0], [2.57, -0.023, 38.393]], "species": ["Cu", "Cu", "Cu", "Cu", "Y", "Y", "H", "H", "H", "H", "H", "H", "C", "C", "C", "C", "C", "C", "C", "C", "C", "C", "C", "C", "C", "C", "C", "C", "C", "C", "C", "C", "C", "C", "C", "C", "C", "C", "C", "C", "C", "C", "C", "C", "C", "C", "C", "C", "C", "C", "C", "C", "C", "C", "C", "C", "C", "C", "C", "C", "C", "C", "C", "C", "C", "C", "C", "C", "C", "C", "C", "C", "C", "C", "C", "C", "C", "C", "C", "C", "C", "C", "C", "C", "C", "C", "C", "C", "C", "C", "C", "C", "C", "C", "C", "C", "C", "C", "C", "C", "C", "C", "C", "C", "C", "C", "C", "C", "C", "C", "C", "C", "C", "C", "C", "C", "C", "C", "C", "C", "H", "H", "H", "H", "H", "H", "Y", "Y", "Cu", "Cu", "Cu", "Cu", "Y", "Y", "Cu", "Cu", "Cu", "Cu", "Y", "Y", "Cu", "Cu", "Cu", "Cu", "Y", "Y"], "cartesian_positions_angstrom": [[-1.273, 2.092, -14.517], [-7.551, 4.273, -14.516], [-3.788, 2.092, -14.08], [-5.036, 4.272, -14.08], [-2.386, 4.271, -12.799], [-6.438, 2.089, -12.798], [-5.04, 2.915, -9.563], [-3.772, 0.73, -9.57], [-2.519, 2.908, -9.566], [-1.263, 0.724, -9.57], [-6.288, 0.738, -9.572], [0.003, 2.9, -9.565], [-3.777, 0.728, -8.464], [-5.036, 2.912, -8.457], [-2.517, 2.91, -8.46], [-6.294, 0.733, -8.466], [-1.26, 0.727, -8.463], [-7.551, 2.91, -8.458], [-5.034, 1.457, -7.978], [-7.554, 1.455, -7.977], [-2.518, 1.454, -7.978], [-6.294, 3.641, -7.975], [-1.258, 3.636, -7.975], [-3.775, 3.637, -7.976], [-5.036, 1.455, -6.427], [-6.294, 3.638, -6.426], [-1.258, 3.638, -6.426], [-2.515, 1.451, -6.426], [-3.779, 3.634, -6.426], [0.0, 1.456, -6.426], [-2.519, -0.004, -5.908], [-5.035, 4.363, -5.909], [-3.774, 2.18, -5.912], [-6.294, 2.185, -5.912], [0.001, 4.364, -5.91], [-1.258, 2.185, -5.911], [0.001, 0.002, -4.368], [-6.292, 2.18, -4.368], [-1.256, 2.18, -4.369], [-5.033, 4.365, -4.367], [-3.775, 2.181, -4.369], [-2.516, 4.362, -4.365], [-3.774, 0.729, -3.854], [-5.033, 2.91, -3.856], [-1.256, 0.728, -3.854], [-2.514, 2.907, -3.856], [-6.293, 0.727, -3.854], [-7.551, 2.91, -3.856], [-3.777, 0.727, -2.313], [-5.036, 2.907, -2.313], [-1.259, 0.727, -2.313], [-2.518, 2.907, -2.313], [-6.294, 0.727, -2.313], [-7.553, 2.907, -2.313], [-2.518, 1.454, -1.799], [-3.777, 3.634, -1.799], [0.0, 1.454, -1.799], [-1.259, 3.634, -1.799], [-5.036, 1.454, -1.799], [-6.294, 3.634, -1.799], [-2.518, 1.454, -0.257], [-3.777, 3.634, -0.257], [0.0, 1.454, -0.257], [-1.259, 3.634, -0.257], [-5.036, 1.454, -0.257], [-6.294, 3.634, -0.257], [-1.259, 2.18, 0.257], [-2.518, 0.0, 0.257], [-6.294, 2.18, 0.257], [0.0, 0.0, 0.257], [-3.777, 2.18, 0.257], [-5.036, 0.0, 0.257], [-1.259, 2.18, 1.799], [-2.518, 0.0, 1.799], [-6.294, 2.18, 1.799], [0.0, 0.0, 1.799], [-3.777, 2.18, 1.799], [-5.036, 0.0, 1.799], [0.0, 2.907, 2.313], [-1.259, 0.727, 2.313], [-5.036, 2.907, 2.313], [-6.294, 0.727, 2.313], [-2.518, 2.907, 2.313], [-3.777, 0.727, 2.313], [-0.004, 2.904, 3.855], [-1.264, 0.725, 3.856], [-5.04, 2.905, 3.856], [-6.3, 0.725, 3.855], [-2.522, 2.905, 3.856], [-3.782, 0.726, 3.855], [-7.558, 1.452, 4.371], [-2.523, 1.451, 4.371], [-5.041, 1.452, 4.371], [-1.262, 3.632, 4.37], [-3.782, 3.633, 4.37], [-6.3, 3.632, 4.369], [-5.038, 1.451, 5.914], [-2.522, 1.45, 5.913], [-0.004, 1.453, 5.913], [-3.779, 3.633, 5.913], [-1.26, 3.629, 5.912], [-6.298, 3.629, 5.912], [-3.779, 2.179, 6.427], [-5.04, -0.004, 6.428], [-1.264, 2.176, 6.427], [-2.518, -0.004, 6.427], [-6.297, 2.176, 6.429], [-7.557, 4.359, 6.426], [-5.037, 4.354, 7.978], [-3.78, 2.174, 7.978], [-2.52, 4.355, 7.979], [-6.295, 2.176, 7.978], [-1.26, 2.176, 7.978], [0.0, -0.004, 7.978], [-5.036, 2.901, 8.464], [-6.294, 0.723, 8.464], [-3.779, 0.722, 8.466], [-0.001, 2.903, 8.466], [-2.521, 2.9, 8.465], [-1.26, 0.721, 8.466], [-5.039, 2.905, 9.574], [-3.772, 0.718, 9.575], [-6.291, 0.724, 9.574], [-0.008, 2.9, 9.575], [-1.261, 0.72, 9.573], [-2.517, 2.901, 9.572], [-3.871, 2.063, 12.6], [-7.364, 4.242, 12.599], [-2.467, 4.243, 13.87], [-1.216, 2.062, 13.874], [-4.977, 4.244, 14.3], [-6.257, 2.064, 14.3], [-0.258, 4.246, 15.787], [-3.424, 2.066, 15.788], [-6.236, 2.067, 17.04], [-4.998, 4.248, 17.041], [-1.217, 2.068, 17.785], [-2.464, 4.248, 17.785], [-4.068, 2.069, 19.08], [-7.167, 4.25, 19.08], [-2.46, 4.25, 20.381], [-1.222, 2.07, 20.381], [-4.996, 4.251, 21.101], [-6.239, 2.07, 21.101], [-0.248, 4.251, 22.388], [-3.434, 2.07, 22.388]]}}, {"contact_face": "(011)", "contact_strains_percent": [2.2, 1.0], "area_angstrom2": 43.9, "formula": "C160H16Cu24Y12", "electron_barrier_eV": 3.51, "hole_barrier_eV": 1.79, "interface_energy_J_per_m2": 0.14, "k_mesh": [6, 4, 1], "largest_force_eV_per_angstrom": 0.299, "relaxation_settled": true, "thickest_mixed_layer_angstrom": 0.0, "contact_atoms": 36, "contact_atoms_over_3.6_angstrom_from_the_semiconductors": 36, "structure_from_the_learned_potential": {"lattice_angstrom": [[0.0, 4.361, 0.0], [-10.071, 0.0, 0.0], [2.126, 0.723, 38.881]], "species": ["Y", "Y", "Cu", "Cu", "Cu", "Cu", "Cu", "Cu", "Cu", "Cu", "Y", "Y", "H", "H", "H", "H", "H", "H", "H", "H", "C", "C", "C", "C", "C", "C", "C", "C", "C", "C", "C", "C", "C", "C", "C", "C", "C", "C", "C", "C", "C", "C", "C", "C", "C", "C", "C", "C", "C", "C", "C", "C", "C", "C", "C", "C", "C", "C", "C", "C", "C", "C", "C", "C", "C", "C", "C", "C", "C", "C", "C", "C", "C", "C", "C", "C", "C", "C", "C", "C", "C", "C", "C", "C", "C", "C", "C", "C", "C", "C", "C", "C", "C", "C", "C", "C", "C", "C", "C", "C", "C", "C", "C", "C", "C", "C", "C", "C", "C", "C", "C", "C", "C", "C", "C", "C", "C", "C", "C", "C", "C", "C", "C", "C", "C", "C", "C", "C", "C", "C", "C", "C", "C", "C", "C", "C", "C", "C", "C", "C", "C", "C", "C", "C", "C", "C", "C", "C", "C", "C", "C", "C", "C", "C", "C", "C", "C", "C", "C", "C", "C", "C", "C", "C", "C", "C", "C", "C", "C", "C", "C", "C", "C", "C", "C", "C", "C", "C", "C", "C", "H", "H", "H", "H", "H", "H", "H", "H", "Y", "Y", "Cu", "Cu", "Cu", "Cu", "Cu", "Cu", "Cu", "Cu", "Y", "Y", "Y", "Y", "Cu", "Cu", "Cu", "Cu", "Cu", "Cu", "Cu", "Cu", "Y", "Y"], "cartesian_positions_angstrom": [[-7.41, 3.272, -17.061], [-2.375, 1.099, -17.061], [-5.344, 1.092, -16.919], [-0.309, 3.283, -16.919], [-9.429, 1.105, -16.11], [-4.394, 3.27, -16.11], [-2.212, 3.286, -14.948], [-7.248, 1.095, -14.947], [-1.241, 1.109, -14.5], [-6.278, 3.272, -14.5], [-9.323, 3.293, -14.207], [-4.286, 1.085, -14.207], [-8.801, 2.149, -11.614], [-7.532, 0.014, -11.607], [-0.017, 0.019, -11.61], [-1.251, 2.195, -11.616], [-3.765, 2.198, -11.611], [-6.287, 2.211, -11.607], [-2.505, -0.007, -11.612], [-5.054, -0.003, -11.605], [-1.264, 2.182, -10.511], [-7.549, 0.001, -10.502], [-6.295, 2.181, -10.503], [-2.522, 4.362, -10.507], [-8.812, 2.178, -10.501], [0.003, 4.364, -10.498], [-3.784, 2.182, -10.498], [-5.038, -0.001, -10.494], [-5.041, 2.907, -10.021], [-8.808, 0.723, -10.022], [-10.076, 2.905, -10.024], [-3.779, 0.727, -10.028], [-6.293, 0.729, -10.021], [-2.524, 2.908, -10.027], [-7.552, 2.908, -10.023], [-1.263, 0.727, -10.026], [-8.808, 0.726, -8.474], [-5.039, 2.907, -8.475], [-10.07, 2.906, -8.474], [-6.295, 0.728, -8.477], [-3.777, 0.729, -8.481], [-7.552, 2.909, -8.477], [-1.254, 0.728, -8.48], [-2.515, 2.908, -8.479], [-8.811, 3.633, -7.962], [-7.552, 1.456, -7.964], [-1.257, 3.636, -7.964], [-6.294, 3.637, -7.965], [-10.067, 1.452, -7.964], [-5.035, 1.453, -7.964], [-3.778, 3.634, -7.963], [-2.515, 1.454, -7.967], [-8.806, 3.634, -6.42], [-10.068, 1.451, -6.421], [-6.291, 3.634, -6.424], [-7.552, 1.452, -6.422], [-1.254, 3.634, -6.421], [-3.772, 3.635, -6.417], [-5.035, 1.452, -6.42], [-2.518, 1.451, -6.421], [-7.548, -0.001, -5.906], [-10.064, -0.003, -5.904], [-8.809, 2.181, -5.907], [-6.294, 2.181, -5.906], [-5.033, -0.002, -5.905], [-3.777, 2.181, -5.904], [-1.256, 2.18, -5.905], [-2.512, 4.358, -5.901], [-8.812, 2.181, -4.37], [-6.29, 2.18, -4.368], [0.001, -0.001, -4.367], [-7.549, 0.0, -4.37], [-3.773, 2.18, -4.367], [-5.029, -0.001, -4.367], [-2.513, 4.359, -4.365], [-1.258, 2.179, -4.366], [-3.77, 0.727, -3.854], [-5.031, 2.906, -3.854], [-1.256, 0.726, -3.853], [-2.516, 2.908, -3.854], [-8.809, 0.726, -3.856], [0.001, 2.906, -3.854], [-6.289, 0.726, -3.855], [-7.552, 2.906, -3.856], [-3.777, 0.727, -2.313], [-5.036, 2.907, -2.313], [-1.259, 0.727, -2.313], [-2.518, 2.907, -2.313], [-8.812, 0.727, -2.313], [0.0, 2.907, -2.313], [-6.294, 0.727, -2.313], [-7.553, 2.907, -2.313], [-2.518, 1.454, -1.799], [-3.777, 3.634, -1.799], [0.0, 1.454, -1.799], [-1.259, 3.634, -1.799], [-7.553, 1.454, -1.799], [-8.812, 3.634, -1.799], [-5.036, 1.454, -1.799], [-6.294, 3.634, -1.799], [-2.518, 1.454, -0.257], [-3.777, 3.634, -0.257], [0.0, 1.454, -0.257], [-1.259, 3.634, -0.257], [-7.553, 1.454, -0.257], [-8.812, 3.634, -0.257], [-5.036, 1.454, -0.257], [-6.294, 3.634, -0.257], [-1.259, 2.18, 0.257], [-2.518, 4.361, 0.257], [-8.812, 2.18, 0.257], [0.0, 4.361, 0.257], [-6.294, 2.18, 0.257], [-7.553, 4.361, 0.257], [-3.777, 2.18, 0.257], [-5.036, 4.361, 0.257], [-1.259, 2.18, 1.799], [-2.518, 4.361, 1.799], [-8.812, 2.18, 1.799], [0.0, 4.361, 1.799], [-6.294, 2.18, 1.799], [-7.553, 4.361, 1.799], [-3.777, 2.18, 1.799], [-5.036, 4.361, 1.799], [0.0, 2.907, 2.313], [-1.259, 0.727, 2.313], [-7.553, 2.907, 2.313], [-8.812, 0.727, 2.313], [-5.036, 2.907, 2.313], [-6.294, 0.727, 2.313], [-2.518, 2.907, 2.313], [-3.777, 0.727, 2.313], [0.003, 2.912, 3.855], [-1.255, 0.726, 3.855], [-7.55, 2.91, 3.854], [-8.812, 0.73, 3.854], [-5.032, 2.915, 3.855], [-6.292, 0.728, 3.855], [-2.516, 2.913, 3.854], [-3.774, 0.727, 3.853], [-6.293, 3.636, 4.368], [-1.257, 3.633, 4.371], [-5.032, 1.459, 4.364], [-7.553, 1.456, 4.366], [-10.068, 1.458, 4.366], [-2.516, 1.458, 4.367], [-8.807, 3.638, 4.367], [-3.773, 3.638, 4.368], [-6.297, 3.633, 5.904], [-5.04, 1.453, 5.904], [-1.259, 3.631, 5.906], [-7.554, 1.447, 5.906], [-10.072, 1.453, 5.904], [-2.518, 1.45, 5.908], [-8.817, 3.633, 5.906], [-3.777, 3.632, 5.904], [-1.259, 2.179, 6.421], [-6.298, 2.181, 6.42], [-7.555, -0.006, 6.42], [-8.812, 2.178, 6.419], [-2.517, -0.004, 6.42], [-10.075, -0.0, 6.419], [-3.779, 2.178, 6.418], [-5.038, -0.002, 6.415], [-7.555, -0.001, 7.967], [-2.522, 0.0, 7.969], [-0.002, 0.002, 7.968], [-3.777, 2.181, 7.968], [-1.26, 2.183, 7.973], [-5.036, -0.002, 7.964], [-6.296, 2.183, 7.971], [-8.813, 2.182, 7.968], [-6.295, 0.728, 8.441], [-2.519, 2.907, 8.451], [-10.071, 2.909, 8.446], [-1.262, 0.727, 8.448], [-5.037, 2.906, 8.444], [-8.813, 0.729, 8.446], [-7.555, 2.907, 8.448], [-3.782, 0.728, 8.452], [-2.517, 2.896, 9.556], [-6.303, 0.745, 9.555], [-10.055, 2.925, 9.558], [-8.812, 0.731, 9.551], [-7.56, 2.9, 9.552], [-1.278, 0.712, 9.562], [-5.021, 2.891, 9.556], [-3.782, 0.741, 9.557], [-0.707, 1.823, 12.16], [-5.743, 3.982, 12.161], [-3.746, 1.806, 12.451], [-8.782, 4.003, 12.454], [-2.776, 3.99, 12.899], [-7.811, 1.82, 12.9], [-5.627, 1.808, 14.06], [-0.593, 4.0, 14.06], [-9.719, 1.818, 14.868], [-4.683, 3.991, 14.869], [-2.618, 1.813, 15.009], [-7.654, 3.999, 15.01], [-5.488, 1.817, 16.974], [-0.453, 3.997, 16.974], [-3.465, 3.997, 17.06], [-8.5, 1.818, 17.06], [-7.606, 3.999, 17.913], [-2.571, 1.817, 17.913], [-5.326, 3.998, 18.916], [-0.29, 1.818, 18.916], [-9.471, 4.0, 19.77], [-4.436, 1.818, 19.77], [-7.45, 1.818, 19.853], [-2.415, 3.999, 19.853]]}, "structure_relaxed_in_r2scan": {"lattice_angstrom": [[0.0, 4.361, 0.0], [-10.071, 0.0, 0.0], [2.2, 0.707, 38.932]], "species": ["Y", "Y", "Cu", "Cu", "Cu", "Cu", "Cu", "Cu", "Cu", "Cu", "Y", "Y", "H", "H", "H", "H", "H", "H", "H", "H", "C", "C", "C", "C", "C", "C", "C", "C", "C", "C", "C", "C", "C", "C", "C", "C", "C", "C", "C", "C", "C", "C", "C", "C", "C", "C", "C", "C", "C", "C", "C", "C", "C", "C", "C", "C", "C", "C", "C", "C", "C", "C", "C", "C", "C", "C", "C", "C", "C", "C", "C", "C", "C", "C", "C", "C", "C", "C", "C", "C", "C", "C", "C", "C", "C", "C", "C", "C", "C", "C", "C", "C", "C", "C", "C", "C", "C", "C", "C", "C", "C", "C", "C", "C", "C", "C", "C", "C", "C", "C", "C", "C", "C", "C", "C", "C", "C", "C", "C", "C", "C", "C", "C", "C", "C", "C", "C", "C", "C", "C", "C", "C", "C", "C", "C", "C", "C", "C", "C", "C", "C", "C", "C", "C", "C", "C", "C", "C", "C", "C", "C", "C", "C", "C", "C", "C", "C", "C", "C", "C", "C", "C", "C", "C", "C", "C", "C", "C", "C", "C", "C", "C", "C", "C", "C", "C", "C", "C", "C", "C", "H", "H", "H", "H", "H", "H", "H", "H", "Y", "Y", "Cu", "Cu", "Cu", "Cu", "Cu", "Cu", "Cu", "Cu", "Y", "Y", "Y", "Y", "Cu", "Cu", "Cu", "Cu", "Cu", "Cu", "Cu", "Cu", "Y", "Y"], "cartesian_positions_angstrom": [[-7.38, 3.296, -17.109], [-2.345, 1.116, -17.11], [-5.312, 1.115, -16.976], [-0.276, 3.297, -16.976], [-9.412, 1.117, -16.157], [-4.377, 3.295, -16.157], [-2.195, 3.298, -15.01], [-7.231, 1.114, -15.009], [-1.236, 1.118, -14.557], [-6.272, 3.295, -14.555], [-9.32, 3.298, -14.293], [-4.283, 1.114, -14.294], [-8.807, 2.178, -11.62], [-7.546, 0.004, -11.62], [-0.011, 0.009, -11.62], [-1.273, 2.166, -11.619], [-3.776, 2.196, -11.619], [-6.306, 2.182, -11.621], [-2.506, -0.005, -11.619], [-5.048, -0.01, -11.624], [-1.259, 2.178, -10.514], [-7.554, 0.002, -10.515], [-6.298, 2.183, -10.516], [-2.516, 4.358, -10.514], [-8.813, 2.182, -10.51], [-0.001, 4.36, -10.51], [-3.778, 2.18, -10.509], [-5.038, 0.002, -10.514], [-5.038, 2.908, -10.028], [-8.814, 0.728, -10.027], [-10.072, 2.907, -10.029], [-3.776, 0.725, -10.028], [-6.296, 0.731, -10.027], [-2.516, 2.905, -10.027], [-7.556, 2.911, -10.029], [-1.26, 0.727, -10.024], [-8.81, 0.721, -8.477], [-5.037, 2.904, -8.478], [-10.072, 2.903, -8.479], [-6.299, 0.732, -8.477], [-3.776, 0.727, -8.476], [-7.551, 2.911, -8.479], [-1.259, 0.728, -8.475], [-2.518, 2.91, -8.478], [-8.814, 3.629, -7.964], [-7.558, 1.459, -7.964], [-1.257, 3.634, -7.965], [-6.293, 3.639, -7.965], [-10.067, 1.449, -7.963], [-5.036, 1.452, -7.964], [-3.78, 3.633, -7.965], [-2.518, 1.456, -7.965], [-8.81, 3.632, -6.422], [-10.072, 1.45, -6.421], [-6.294, 3.634, -6.424], [-7.552, 1.451, -6.422], [-1.259, 3.634, -6.423], [-3.776, 3.638, -6.424], [-5.036, 1.455, -6.422], [-2.518, 1.456, -6.423], [-7.552, -0.002, -5.908], [-10.07, -0.003, -5.91], [-8.812, 2.177, -5.912], [-6.295, 2.181, -5.909], [-5.037, 0.001, -5.912], [-3.778, 2.184, -5.913], [-1.258, 2.18, -5.911], [-2.516, 4.364, -5.912], [-8.813, 2.179, -4.369], [-6.294, 2.18, -4.366], [-0.001, -0.002, -4.367], [-7.553, -0.001, -4.365], [-3.776, 2.183, -4.371], [-5.032, 0.0, -4.369], [-2.518, 4.364, -4.369], [-1.261, 2.18, -4.369], [-3.776, 0.73, -3.853], [-5.034, 2.908, -3.854], [-1.258, 0.728, -3.854], [-2.518, 2.91, -3.854], [-8.813, 0.725, -3.854], [-0.001, 2.904, -3.854], [-6.292, 0.725, -3.855], [-7.554, 2.905, -3.854], [-3.777, 0.727, -2.313], [-5.036, 2.907, -2.313], [-1.259, 0.727, -2.313], [-2.518, 2.907, -2.313], [-8.812, 0.727, -2.313], [0.0, 2.907, -2.313], [-6.294, 0.727, -2.313], [-7.553, 2.907, -2.313], [-2.518, 1.454, -1.799], [-3.777, 3.634, -1.799], [0.0, 1.454, -1.799], [-1.259, 3.634, -1.799], [-7.553, 1.454, -1.799], [-8.812, 3.634, -1.799], [-5.036, 1.454, -1.799], [-6.294, 3.634, -1.799], [-2.518, 1.454, -0.257], [-3.777, 3.634, -0.257], [0.0, 1.454, -0.257], [-1.259, 3.634, -0.257], [-7.553, 1.454, -0.257], [-8.812, 3.634, -0.257], [-5.036, 1.454, -0.257], [-6.294, 3.634, -0.257], [-1.259, 2.18, 0.257], [-2.518, 4.361, 0.257], [-8.812, 2.18, 0.257], [0.0, 4.361, 0.257], [-6.294, 2.18, 0.257], [-7.553, 4.361, 0.257], [-3.777, 2.18, 0.257], [-5.036, 4.361, 0.257], [-1.259, 2.18, 1.799], [-2.518, 4.361, 1.799], [-8.812, 2.18, 1.799], [0.0, 4.361, 1.799], [-6.294, 2.18, 1.799], [-7.553, 4.361, 1.799], [-3.777, 2.18, 1.799], [-5.036, 4.361, 1.799], [0.0, 2.907, 2.313], [-1.259, 0.727, 2.313], [-7.553, 2.907, 2.313], [-8.812, 0.727, 2.313], [-5.036, 2.907, 2.313], [-6.294, 0.727, 2.313], [-2.518, 2.907, 2.313], [-3.777, 0.727, 2.313], [-0.0, 2.908, 3.855], [-1.259, 0.727, 3.853], [-7.551, 2.903, 3.855], [-8.816, 0.726, 3.853], [-5.036, 2.904, 3.855], [-6.293, 0.73, 3.854], [-2.518, 2.907, 3.854], [-3.774, 0.729, 3.853], [-6.294, 3.637, 4.366], [-1.26, 3.635, 4.367], [-5.033, 1.45, 4.368], [-7.556, 1.449, 4.366], [-10.073, 1.454, 4.368], [-2.516, 1.454, 4.367], [-8.81, 3.633, 4.365], [-3.778, 3.636, 4.365], [-6.294, 3.632, 5.91], [-5.04, 1.451, 5.91], [-1.262, 3.633, 5.911], [-7.554, 1.447, 5.908], [-10.069, 1.452, 5.911], [-2.519, 1.455, 5.909], [-8.814, 3.631, 5.908], [-3.776, 3.632, 5.91], [-1.258, 2.178, 6.422], [-6.298, 2.178, 6.423], [-7.555, -0.005, 6.424], [-8.81, 2.178, 6.422], [-2.52, 0.002, 6.424], [-10.072, -0.002, 6.424], [-3.781, 2.177, 6.421], [-5.036, -0.002, 6.423], [-7.555, -0.0, 7.973], [-2.519, -0.001, 7.972], [-0.003, -0.002, 7.974], [-3.775, 2.177, 7.969], [-1.262, 2.178, 7.971], [-5.033, -0.002, 7.973], [-6.294, 2.176, 7.973], [-8.814, 2.177, 7.97], [-6.293, 0.722, 8.457], [-2.519, 2.907, 8.46], [-10.073, 2.903, 8.454], [-1.261, 0.726, 8.457], [-5.034, 2.904, 8.455], [-8.816, 0.724, 8.46], [-7.554, 2.905, 8.454], [-3.776, 0.726, 8.462], [-2.536, 2.915, 9.565], [-6.301, 0.734, 9.566], [-10.059, 2.92, 9.563], [-8.807, 0.714, 9.565], [-7.566, 2.904, 9.56], [-1.265, 0.711, 9.566], [-5.024, 2.889, 9.564], [-3.765, 0.729, 9.566], [-0.71, 1.824, 12.227], [-5.744, 3.997, 12.228], [-3.757, 1.819, 12.49], [-8.792, 4.003, 12.488], [-2.798, 3.999, 12.944], [-7.833, 1.823, 12.944], [-5.653, 1.819, 14.09], [-0.617, 4.004, 14.089], [-9.757, 1.823, 14.908], [-4.721, 4.0, 14.91], [-2.654, 1.822, 15.045], [-7.69, 4.002, 15.044], [-5.49, 1.821, 16.978], [-0.455, 4.003, 16.978], [-3.456, 4.002, 17.101], [-8.491, 1.823, 17.1], [-7.567, 4.003, 17.912], [-2.532, 1.822, 17.912], [-5.323, 4.003, 18.954], [-0.287, 1.823, 18.953], [-9.43, 4.004, 19.767], [-4.395, 1.822, 19.768], [-7.392, 1.823, 19.887], [-2.357, 4.003, 19.887]]}}, {"contact_face": "(031)", "contact_strains_percent": [2.2, -0.4], "area_angstrom2": 49.4, "formula": "C180H18Cu22Y12", "electron_barrier_eV": 3.77, "hole_barrier_eV": 1.53, "interface_energy_J_per_m2": 0.3, "k_mesh": [6, 2, 1], "largest_force_eV_per_angstrom": 0.259, "relaxation_settled": true, "thickest_mixed_layer_angstrom": 0.0, "contact_atoms": 34, "contact_atoms_over_3.6_angstrom_from_the_semiconductors": 34, "structure_from_the_learned_potential": {"lattice_angstrom": [[0.0, 4.361, 0.0], [-11.33, -2.18, 0.0], [-5.379, 0.711, 37.558]], "species": ["Y", "Cu", "Cu", "Cu", "Y", "Cu", "Cu", "Y", "Cu", "Cu", "Y", "H", "H", "H", "H", "H", "H", "H", "H", "H", "C", "C", "C", "C", "C", "C", "C", "C", "C", "C", "C", "C", "C", "C", "C", "C", "C", "C", "C", "C", "C", "C", "C", "C", "C", "C", "C", "C", "C", "C", "C", "C", "C", "C", "C", "C", "C", "C", "C", "C", "C", "C", "C", "C", "C", "C", "C", "C", "C", "C", "C", "C", "C", "C", "C", "C", "C", "C", "C", "C", "C", "C", "C", "C", "C", "C", "C", "C", "C", "C", "C", "C", "C", "C", "C", "C", "C", "C", "C", "C", "C", "C", "C", "C", "C", "C", "C", "C", "C", "C", "C", "C", "C", "C", "C", "C", "C", "C", "C", "C", "C", "C", "C", "C", "C", "C", "C", "C", "C", "C", "C", "C", "C", "C", "C", "C", "C", "C", "C", "C", "C", "C", "C", "C", "C", "C", "C", "C", "C", "C", "C", "C", "C", "C", "C", "C", "C", "C", "C", "C", "C", "C", "C", "C", "C", "C", "C", "C", "C", "C", "C", "C", "C", "C", "C", "C", "C", "C", "C", "C", "C", "C", "C", "C", "C", "C", "C", "C", "C", "C", "C", "C", "C", "C", "C", "C", "C", "C", "C", "C", "H", "H", "H", "H", "H", "H", "H", "H", "H", "Y", "Cu", "Cu", "Y", "Cu", "Cu", "Y", "Cu", "Cu", "Cu", "Y", "Y", "Cu", "Cu", "Cu", "Cu", "Y", "Y", "Cu", "Cu", "Cu", "Cu", "Y"], "cartesian_positions_angstrom": [[-8.562, -1.397, -17.083], [-3.879, 2.97, -16.918], [-2.719, 0.79, -16.618], [-0.284, 0.784, -16.483], [-5.696, 0.79, -16.104], [-10.442, 0.782, -16.135], [-8.314, 0.784, -14.951], [-1.755, 2.974, -14.959], [-7.155, 2.966, -14.632], [-4.721, 2.971, -14.594], [-10.06, -1.406, -14.133], [-2.52, -0.009, -11.605], [-5.04, -0.006, -11.611], [-7.553, 0.002, -11.608], [-6.289, 2.186, -11.616], [-1.252, 2.178, -11.609], [-0.015, 4.351, -11.606], [-10.069, 0.023, -11.604], [-3.778, 2.19, -11.611], [-8.786, 2.168, -11.607], [-5.037, 0.001, -10.508], [-7.552, 0.001, -10.506], [-2.52, 0.0, -10.501], [-6.292, 2.18, -10.514], [-3.777, 2.182, -10.507], [-1.259, 2.179, -10.503], [-10.071, 0.002, -10.491], [-11.332, 2.18, -10.493], [-8.809, 2.181, -10.496], [-3.779, 0.728, -10.015], [-10.071, -1.454, -10.019], [-1.26, 0.727, -10.016], [-6.294, 0.729, -10.018], [-7.547, -1.454, -10.019], [-5.036, 2.907, -10.019], [-2.517, 2.906, -10.017], [-8.809, 0.727, -10.014], [-0.002, 2.906, -10.017], [-3.774, 0.728, -8.468], [-6.292, 0.731, -8.471], [-2.518, 2.909, -8.47], [-1.262, 0.725, -8.469], [-5.038, 2.907, -8.473], [-7.548, -1.454, -8.474], [-10.072, -1.45, -8.47], [0.002, 2.906, -8.468], [-8.811, 0.727, -8.467], [-5.033, 1.455, -7.952], [-10.07, 1.457, -7.955], [-2.517, 1.456, -7.952], [-7.552, 1.454, -7.952], [-1.257, 3.633, -7.954], [-3.779, 3.634, -7.957], [-0.004, 1.452, -7.953], [-6.293, -0.723, -7.954], [-8.809, -0.729, -7.957], [-2.52, 1.454, -6.412], [-10.071, 1.451, -6.415], [-7.552, 1.452, -6.412], [-5.035, 1.454, -6.411], [-1.259, 3.633, -6.414], [-3.778, -0.728, -6.417], [-0.0, 1.452, -6.413], [-6.292, -0.727, -6.415], [-8.811, -0.73, -6.417], [-2.519, -0.001, -5.906], [-3.777, 2.182, -5.902], [-1.26, 2.179, -5.905], [-7.553, -0.004, -5.906], [-10.069, -0.004, -5.906], [-5.035, -0.0, -5.905], [-8.812, 2.179, -5.903], [-11.329, -2.182, -5.902], [-6.294, 2.181, -5.902], [-2.519, 0.004, -4.366], [-3.776, 2.183, -4.362], [-1.258, 2.18, -4.364], [-10.069, -0.0, -4.366], [-7.552, -0.001, -4.366], [-5.035, 0.001, -4.365], [-8.812, 2.18, -4.362], [-0.001, 4.362, -4.361], [-6.292, 2.179, -4.362], [-5.034, 2.909, -3.851], [-2.516, 2.911, -3.853], [-3.778, 0.729, -3.851], [0.002, 2.907, -3.852], [-1.261, 0.728, -3.851], [-8.81, 0.725, -3.852], [-10.07, -1.453, -3.851], [-6.294, 0.725, -3.851], [-7.552, -1.455, -3.852], [-5.036, 2.907, -2.313], [-2.518, 2.907, -2.313], [-3.777, 0.727, -2.313], [0.0, 2.907, -2.313], [-1.259, 0.727, -2.313], [-8.812, 0.727, -2.313], [-10.071, -1.454, -2.313], [-6.294, 0.727, -2.313], [-7.553, -1.454, -2.313], [-3.777, -0.727, -1.799], [-1.259, 3.634, -1.799], [-2.518, 1.454, -1.799], [-10.071, 1.454, -1.799], [0.0, 1.454, -1.799], [-7.553, 1.454, -1.799], [-8.812, -0.727, -1.799], [-5.036, 1.454, -1.799], [-6.294, -0.727, -1.799], [-3.777, -0.727, -0.257], [-1.259, 3.634, -0.257], [-2.518, 1.454, -0.257], [-10.071, 1.454, -0.257], [0.0, 1.454, -0.257], [-7.553, 1.454, -0.257], [-8.812, -0.727, -0.257], [-5.036, 1.454, -0.257], [-6.294, -0.727, -0.257], [-2.518, 0.0, 0.257], [0.0, 4.361, 0.257], [-1.259, 2.18, 0.257], [-8.812, 2.18, 0.257], [-10.071, 0.0, 0.257], [-6.294, 2.18, 0.257], [-7.553, 0.0, 0.257], [-3.777, 2.18, 0.257], [-5.036, 0.0, 0.257], [-2.518, 0.0, 1.799], [0.0, 4.361, 1.799], [-1.259, 2.18, 1.799], [-8.812, 2.18, 1.799], [-10.071, 0.0, 1.799], [-6.294, 2.18, 1.799], [-7.553, 0.0, 1.799], [-3.777, 2.18, 1.799], [-5.036, 0.0, 1.799], [-1.259, 0.727, 2.313], [-10.071, -1.454, 2.313], [0.0, 2.907, 2.313], [-7.553, -1.454, 2.313], [-8.812, 0.727, 2.313], [-5.036, 2.907, 2.313], [-6.294, 0.727, 2.313], [-2.518, 2.907, 2.313], [-3.777, 0.727, 2.313], [-1.262, 0.733, 3.854], [-10.074, -1.447, 3.853], [-0.001, 2.914, 3.852], [-7.557, -1.453, 3.85], [-8.816, 0.73, 3.851], [-5.036, 2.905, 3.853], [-6.297, 0.726, 3.851], [-2.519, 2.909, 3.852], [-3.778, 0.727, 3.85], [-5.037, 1.45, 4.366], [-6.296, -0.728, 4.362], [-7.555, 1.455, 4.363], [-3.778, -0.726, 4.365], [-10.072, 1.46, 4.368], [-8.813, -0.723, 4.365], [-2.523, 1.456, 4.367], [-1.261, 3.638, 4.366], [-11.332, -0.721, 4.369], [-6.299, -0.724, 5.904], [-5.038, 1.456, 5.907], [-7.557, 1.462, 5.905], [-3.778, -0.724, 5.906], [-8.817, -0.719, 5.908], [-10.077, 1.462, 5.909], [-1.262, 3.643, 5.909], [-2.523, 1.46, 5.91], [-0.006, 1.465, 5.912], [-8.817, 2.187, 6.421], [-7.556, 0.008, 6.419], [-6.294, 2.184, 6.42], [-2.521, 0.006, 6.424], [-10.075, 0.009, 6.425], [-1.265, 2.189, 6.426], [-0.004, 0.01, 6.423], [-3.783, 2.185, 6.422], [-5.038, 0.002, 6.418], [-8.817, 2.19, 7.967], [-10.079, 0.007, 7.97], [-2.522, 0.007, 7.968], [-1.263, 2.187, 7.972], [-11.333, -2.175, 7.967], [-7.558, 0.009, 7.964], [-6.298, 2.186, 7.965], [-5.041, 0.004, 7.965], [-3.782, 2.186, 7.969], [-7.555, 2.916, 8.431], [-8.817, 0.734, 8.437], [-6.299, 0.733, 8.432], [-5.042, 2.914, 8.44], [-10.077, -1.447, 8.449], [-2.522, 2.914, 8.451], [-0.006, 2.916, 8.45], [-3.783, 0.73, 8.448], [-1.261, 0.731, 8.447], [-8.836, 0.724, 9.548], [-7.56, -1.432, 9.545], [-6.284, 0.726, 9.544], [-10.077, -1.448, 9.551], [-11.339, 0.737, 9.551], [-2.514, 2.916, 9.555], [-5.044, 2.914, 9.546], [-3.776, 0.723, 9.551], [-1.258, 0.723, 9.549], [-7.567, 1.486, 12.079], [-1.578, 3.677, 12.54], [-10.472, 1.494, 12.575], [-4.542, -0.678, 12.898], [-9.312, -0.686, 12.895], [-7.181, -0.686, 14.081], [-0.601, 1.496, 14.048], [-6.007, 1.495, 14.425], [-3.574, 1.499, 14.558], [-2.414, 3.677, 14.863], [-9.065, 1.496, 15.02], [-5.024, -0.685, 16.221], [-0.364, 3.677, 16.332], [-8.007, -0.684, 16.668], [-10.518, -0.684, 16.67], [-6.846, 1.496, 17.021], [-2.199, 1.497, 17.087], [-9.476, 1.495, 18.41], [-4.828, 1.497, 18.48], [-1.153, 3.676, 18.83], [-3.665, -0.684, 18.829], [-11.309, -0.685, 19.169], [-6.652, -0.685, 19.276]]}, "structure_relaxed_in_r2scan": {"lattice_angstrom": [[0.0, 4.361, 0.0], [-11.33, -2.18, 0.0], [-5.331, 0.696, 37.561]], "species": ["Y", "Cu", "Cu", "Cu", "Y", "Cu", "Cu", "Y", "Cu", "Cu", "Y", "H", "H", "H", "H", "H", "H", "H", "H", "H", "C", "C", "C", "C", "C", "C", "C", "C", "C", "C", "C", "C", "C", "C", "C", "C", "C", "C", "C", "C", "C", "C", "C", "C", "C", "C", "C", "C", "C", "C", "C", "C", "C", "C", "C", "C", "C", "C", "C", "C", "C", "C", "C", "C", "C", "C", "C", "C", "C", "C", "C", "C", "C", "C", "C", "C", "C", "C", "C", "C", "C", "C", "C", "C", "C", "C", "C", "C", "C", "C", "C", "C", "C", "C", "C", "C", "C", "C", "C", "C", "C", "C", "C", "C", "C", "C", "C", "C", "C", "C", "C", "C", "C", "C", "C", "C", "C", "C", "C", "C", "C", "C", "C", "C", "C", "C", "C", "C", "C", "C", "C", "C", "C", "C", "C", "C", "C", "C", "C", "C", "C", "C", "C", "C", "C", "C", "C", "C", "C", "C", "C", "C", "C", "C", "C", "C", "C", "C", "C", "C", "C", "C", "C", "C", "C", "C", "C", "C", "C", "C", "C", "C", "C", "C", "C", "C", "C", "C", "C", "C", "C", "C", "C", "C", "C", "C", "C", "C", "C", "C", "C", "C", "C", "C", "C", "C", "C", "C", "C", "C", "H", "H", "H", "H", "H", "H", "H", "H", "H", "Y", "Cu", "Cu", "Y", "Cu", "Cu", "Y", "Cu", "Cu", "Cu", "Y", "Y", "Cu", "Cu", "Cu", "Cu", "Y", "Y", "Cu", "Cu", "Cu", "Cu", "Y"], "cartesian_positions_angstrom": [[-8.562, -1.396, -17.109], [-3.907, 2.975, -16.96], [-2.702, 0.789, -16.68], [-0.262, 0.77, -16.456], [-5.682, 0.801, -16.085], [-10.451, 0.774, -16.085], [-8.305, 0.783, -14.956], [-1.801, 2.977, -15.011], [-7.137, 2.966, -14.635], [-4.701, 2.996, -14.572], [-10.024, -1.409, -14.127], [-2.522, 0.013, -11.615], [-5.044, -0.001, -11.621], [-7.546, -0.0, -11.626], [-6.296, 2.183, -11.63], [-1.263, 2.181, -11.625], [-0.012, 4.346, -11.618], [-10.067, 0.017, -11.624], [-3.788, 2.184, -11.623], [-8.793, 2.171, -11.622], [-5.038, -0.0, -10.519], [-7.549, 0.0, -10.523], [-2.521, 0.004, -10.511], [-6.294, 2.181, -10.528], [-3.779, 2.181, -10.519], [-1.262, 2.181, -10.518], [-10.064, 0.0, -10.511], [-11.331, 2.177, -10.506], [-8.809, 2.183, -10.512], [-3.782, 0.729, -10.026], [-10.071, -1.454, -10.03], [-1.26, 0.729, -10.028], [-6.294, 0.73, -10.03], [-7.549, -1.451, -10.031], [-5.038, 2.907, -10.031], [-2.52, 2.909, -10.031], [-8.805, 0.728, -10.029], [0.001, 2.9, -10.03], [-3.776, 0.73, -8.478], [-6.294, 0.727, -8.481], [-2.518, 2.906, -8.481], [-1.259, 0.726, -8.478], [-5.032, 2.907, -8.483], [-7.551, -1.453, -8.481], [-10.074, -1.453, -8.479], [-0.002, 2.908, -8.479], [-8.811, 0.728, -8.478], [-5.036, 1.454, -7.964], [-10.072, 1.453, -7.966], [-2.515, 1.454, -7.964], [-7.552, 1.455, -7.966], [-1.261, 3.633, -7.965], [-3.775, 3.637, -7.969], [-0.002, 1.456, -7.965], [-6.291, -0.727, -7.967], [-8.813, -0.728, -7.97], [-2.518, 1.452, -6.422], [-10.072, 1.454, -6.423], [-7.554, 1.454, -6.423], [-5.034, 1.454, -6.421], [-1.26, 3.634, -6.423], [-3.775, -0.73, -6.427], [-0.002, 1.453, -6.423], [-6.292, -0.731, -6.424], [-8.811, -0.726, -6.427], [-2.519, -0.002, -5.909], [-3.775, 2.18, -5.906], [-1.26, 2.181, -5.908], [-7.551, -0.001, -5.914], [-10.071, -0.001, -5.915], [-5.033, -0.002, -5.912], [-8.813, 2.182, -5.911], [-11.332, -2.18, -5.909], [-6.295, 2.178, -5.905], [-2.518, 0.001, -4.368], [-3.774, 2.181, -4.365], [-1.253, 2.183, -4.367], [-10.067, 0.001, -4.374], [-7.557, -0.002, -4.373], [-5.042, 0.001, -4.37], [-8.815, 2.18, -4.37], [0.004, 4.36, -4.368], [-6.297, 2.181, -4.363], [-5.036, 2.908, -3.856], [-2.514, 2.908, -3.856], [-3.78, 0.725, -3.856], [0.007, 2.908, -3.854], [-1.256, 0.728, -3.856], [-8.812, 0.728, -3.854], [-10.07, -1.45, -3.855], [-6.301, 0.726, -3.854], [-7.558, -1.454, -3.856], [-5.036, 2.907, -2.313], [-2.518, 2.907, -2.313], [-3.777, 0.727, -2.313], [0.0, 2.907, -2.313], [-1.259, 0.727, -2.313], [-8.812, 0.727, -2.313], [-10.071, -1.454, -2.313], [-6.294, 0.727, -2.313], [-7.553, -1.454, -2.313], [-3.777, -0.727, -1.799], [-1.259, 3.634, -1.799], [-2.518, 1.454, -1.799], [-10.071, 1.454, -1.799], [0.0, 1.454, -1.799], [-7.553, 1.454, -1.799], [-8.812, -0.727, -1.799], [-5.036, 1.454, -1.799], [-6.294, -0.727, -1.799], [-3.777, -0.727, -0.257], [-1.259, 3.634, -0.257], [-2.518, 1.454, -0.257], [-10.071, 1.454, -0.257], [0.0, 1.454, -0.257], [-7.553, 1.454, -0.257], [-8.812, -0.727, -0.257], [-5.036, 1.454, -0.257], [-6.294, -0.727, -0.257], [-2.518, 0.0, 0.257], [0.0, 4.361, 0.257], [-1.259, 2.18, 0.257], [-8.812, 2.18, 0.257], [-10.071, 0.0, 0.257], [-6.294, 2.18, 0.257], [-7.553, 0.0, 0.257], [-3.777, 2.18, 0.257], [-5.036, 0.0, 0.257], [-2.518, 0.0, 1.799], [0.0, 4.361, 1.799], [-1.259, 2.18, 1.799], [-8.812, 2.18, 1.799], [-10.071, 0.0, 1.799], [-6.294, 2.18, 1.799], [-7.553, 0.0, 1.799], [-3.777, 2.18, 1.799], [-5.036, 0.0, 1.799], [-1.259, 0.727, 2.313], [-10.071, -1.454, 2.313], [0.0, 2.907, 2.313], [-7.553, -1.454, 2.313], [-8.812, 0.727, 2.313], [-5.036, 2.907, 2.313], [-6.294, 0.727, 2.313], [-2.518, 2.907, 2.313], [-3.777, 0.727, 2.313], [-1.259, 0.726, 3.855], [-10.073, -1.453, 3.855], [0.002, 2.911, 3.856], [-7.557, -1.457, 3.857], [-8.811, 0.728, 3.854], [-5.035, 2.903, 3.856], [-6.295, 0.721, 3.855], [-2.516, 2.906, 3.856], [-3.777, 0.724, 3.855], [-5.036, 1.448, 4.37], [-6.295, -0.732, 4.372], [-7.551, 1.45, 4.372], [-3.776, -0.729, 4.37], [-10.069, 1.455, 4.371], [-8.815, -0.725, 4.369], [-2.518, 1.452, 4.369], [-1.258, 3.634, 4.371], [-11.331, -0.724, 4.367], [-6.295, -0.732, 5.914], [-5.035, 1.45, 5.912], [-7.554, 1.452, 5.914], [-3.774, -0.728, 5.913], [-8.815, -0.726, 5.911], [-10.066, 1.451, 5.913], [-1.258, 3.636, 5.913], [-2.518, 1.453, 5.91], [-0.005, 1.45, 5.909], [-8.81, 2.183, 6.425], [-7.554, -0.003, 6.42], [-6.294, 2.176, 6.423], [-2.517, 0.001, 6.427], [-10.077, -0.004, 6.422], [-1.26, 2.181, 6.423], [0.004, -0.004, 6.423], [-3.777, 2.178, 6.423], [-5.035, -0.004, 6.422], [-8.813, 2.178, 7.973], [-10.075, -0.001, 7.97], [-2.517, -0.005, 7.975], [-1.263, 2.18, 7.971], [-11.331, -2.182, 7.971], [-7.552, 0.002, 7.971], [-6.293, 2.183, 7.972], [-5.034, 0.001, 7.974], [-3.775, 2.178, 7.97], [-7.554, 2.907, 8.451], [-8.814, 0.724, 8.454], [-6.294, 0.729, 8.454], [-5.031, 2.908, 8.457], [-10.072, -1.454, 8.458], [-2.52, 2.904, 8.465], [-0.004, 2.906, 8.457], [-3.774, 0.725, 8.458], [-1.26, 0.727, 8.458], [-8.83, 0.718, 9.565], [-7.551, -1.434, 9.564], [-6.281, 0.721, 9.566], [-10.078, -1.452, 9.561], [-11.332, 0.724, 9.559], [-2.516, 2.908, 9.569], [-5.04, 2.908, 9.564], [-3.777, 0.73, 9.562], [-1.264, 0.728, 9.56], [-7.609, 1.509, 12.065], [-1.603, 3.646, 12.505], [-10.497, 1.495, 12.568], [-4.502, -0.697, 12.945], [-9.329, -0.684, 12.891], [-7.184, -0.675, 14.021], [-0.623, 1.48, 14.018], [-6.042, 1.51, 14.391], [-3.602, 1.492, 14.613], [-2.399, 3.667, 14.893], [-9.075, 1.496, 15.043], [-5.028, -0.676, 16.22], [-0.341, 3.662, 16.298], [-7.996, -0.686, 16.691], [-10.529, -0.694, 16.672], [-6.855, 1.493, 17.035], [-2.169, 1.485, 17.069], [-9.471, 1.493, 18.424], [-4.786, 1.484, 18.458], [-1.112, 3.672, 18.822], [-3.645, -0.697, 18.804], [-11.299, -0.684, 19.196], [-6.611, -0.708, 19.274]]}}], "notes_on_the_results": {"notes": ["the search could add or remove atoms at the chemical potentials given, as if from a reservoir, and the interface energy includes what that gained; had the two crystals been their only source, with pure elements left over, the same cells would give 0.22 J/m², or less if those elements reacted in turn"]}, "run_times": ["structure search with the learned potential PET-MAD, 3 runs (146 to 232 atoms): 1,083 to 1,804 s each on 16 vCPUs (AMD EPYC, Intel Xeon).", "r²SCAN relaxation in our DFT code, 3 runs (146 to 232 atoms): 238 to 368 s each on 16 vCPUs (AMD EPYC).", "r²SCAN single point in our DFT code, 3 runs (146 to 232 atoms): 216 to 1,144 s each on 16 vCPUs (AMD EPYC, Intel Xeon)."]}